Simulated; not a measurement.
{"formula": "PbZrGeO5", "space_group": "C2/c", "property": "orbital make-up of the electronic states", "method": {"name": "r²SCAN, with Löwdin's projections of the states", "program": "our DFT code", "known_error": "In our tests on 61 crystals, our DFT code and VASP agreed within 0.05 eV on a centre and 1 point on a share nine times in ten, but another choice of orbitals often changes a share by 10 to 60% of itself, and typically moves a centre by 0.1 eV, or by 0.3 for an early metal's d and 0.7 for a metal's p."}, "notes": ["Our DFT code projects the states on free atoms' orbitals, made orthogonal by Löwdin's method, and our own script averages over energy, so counts and shares are approximate.", "A shell's centre is the mean energy of the middle 80% of its filled states, over all its element's atoms, and its marks are the means around their 10% and 90% points. Its count includes its share of the bonds, so a formally empty shell has one too.", "What a shell has below the lowest energy that is counted, as in the 2s bands of N, O and F, is left out, so its count can be short.", "Energies are from the valence-band top, and states are counted down to −12 eV, or −17 for Pb 6s and Ge 4s. A shell may have gaps between its marks, so its centre is a mean and needn't be a level. Weight in a distant band can pull a mark far out, and the centre too.", "The shares of the highest filled and the lowest empty state are means over any states that are degenerate with them. Those within 0.3 eV can differ, since a flatter band nearby can outweigh that state.", "The rest of the states lies in shells that aren't named, such as most elements' outer s, or in no orbital, as between the atoms. Most metals' empty p shells aren't projected on, so their neighbours' counts and shares take in part of that weight.", "These states are calculated without spin–orbit coupling, which would split Pb 6p.", "The remaining notes are on the crystal's structure and ground state.", "The gap in r²SCAN is typically 20 to 30% too narrow, by our tests.", "With spin–orbit coupling a gap in r²SCAN is usually too narrow, so it needn't be nearer the real one than the gap without."], "values": {"filled_shells": {"Pb 6s": {"electrons_per_atom": 1.9, "centre_eV": -5.32, "lower_mark_eV": -7.4, "upper_mark_eV": -0.5}, "Pb 6p": {"electrons_per_atom": 0.8, "centre_eV": -3.16, "lower_mark_eV": -4.8, "upper_mark_eV": -1.7}, "Zr 4d": {"electrons_per_atom": 1.7, "centre_eV": -3.51, "lower_mark_eV": -5.9, "upper_mark_eV": -1.5}, "Ge 4s": {"electrons_per_atom": 0.5, "centre_eV": -7.33, "lower_mark_eV": -7.7, "upper_mark_eV": -6.3}, "Ge 4p": {"electrons_per_atom": 1.0, "centre_eV": -4.43, "lower_mark_eV": -5.3, "upper_mark_eV": -2.8}, "O 2p": {"electrons_per_atom": 5.0, "centre_eV": -2.62, "lower_mark_eV": -5.4, "upper_mark_eV": -1.0}}, "shares_within_0.3_eV_of_the_valence_band_top_percent": {"O 2p": 72, "Pb 6s": 23, "Pb 6p": 2, "Zr 4d": 1, "the rest": 2}, "shares_within_0.3_eV_of_the_conduction_band_bottom_percent": {"Pb 6p": 64, "O 2p": 8, "Zr 4d": 8, "Ge 4s": 4, "Ge 4p": 1, "Pb 6s": 1, "the rest": 14}, "shares_of_the_highest_filled_state_percent": {"O 2p": 73, "Pb 6s": 24, "Pb 6p": 2, "the rest": 2}, "shares_of_the_lowest_empty_state_percent": {"Pb 6p": 65, "Zr 4d": 8, "O 2p": 7, "Ge 4s": 4, "Pb 6s": 1, "the rest": 14}}, "structure": {"cell": {"a": 7.042, "b": 9.435, "c": 7.589, "beta": 113.99}, "sites": [["Pb", "4e", 0, 0.3218, 0.25], ["Zr", "4a", 0, 0, 0], ["Ge", "4e", 0, 0.6823, 0.25], ["O", "4e", 0, 0.0758, 0.25], ["O", "8f", 0.0998, 0.2091, 0.6165], ["O", "8f", 0.1914, 0.4281, 0.9127]], "relaxed_in": "r²SCAN", "starting_structure": "a calculated one from the Alexandria database"}, "ground_state": {"method": "r²SCAN", "program": "our DFT code", "energy_above_hull_meV_per_atom": 21, "magnetic_order": "none"}, "run_times": {"this_property": ["Our DFT code, r²SCAN single point with density of states (16 atoms, 100 k-points, 968-point k-mesh for the density of states): 38 s on 16 vCPUs (Intel Xeon)."]}}